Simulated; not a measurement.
{"formula": "MgMnGe", "space_group": "P4/nmm", "property": "Raman spectrum", "method": {"name": "harmonic modes at Γ, from force constants by displacements in r²SCAN", "program": "The DFT code, with our own scripts for the modes and their symmetries", "known_error": "In our tests on 8 metals, half of 23 measured Raman lines were met within 2.1%, but three were 13 to 15% off."}, "notes": ["Only a few kinds of bond are examined in naming a mode's motion, so it may also stretch others.", "The lines' areas aren't calculated.", "Scattering by magnons is left out.", "The k-points can move a metal's low modes far: in our tests a denser mesh raised one by half in one metal, and made a large imaginary one real in another.", "The remaining notes are on the crystal's structure and ground state.", "r²SCAN can give a metal moments that are too large, or that the real one lacks, and can choose the wrong order.", "r²SCAN's large moments on Mn made several metals' volumes over 5% too large in our tests."], "caution": "Some of these results are doubtful; see the notes after them.", "values": {"lines_allowed_by_symmetry": 6, "strongest_line_cm-1": null, "strongest_line_percent_of_area": null, "strongest_line_efficiency_1e-9_per_cm_per_sr": null, "total_efficiency_1e-9_per_cm_per_sr": null, "lines": [{"frequency_cm-1": 108, "symmetry": "Eg", "kinetic_energy_and_motion": "Ge 74%, Mn 18%"}, {"frequency_cm-1": 170, "symmetry": "Eg", "kinetic_energy_and_motion": "Mg 73%, Mn 27%; stretches Mg–Ge"}, {"frequency_cm-1": 180, "symmetry": "A1g", "kinetic_energy_and_motion": "Ge 88%"}, {"frequency_cm-1": 202, "symmetry": "B1g", "kinetic_energy_and_motion": "Mn 100%; stretches Mn–Ge"}, {"frequency_cm-1": 243, "symmetry": "Eg", "kinetic_energy_and_motion": "Mn 56%, Ge 26%, Mg 18%; stretches Mn–Ge and Mg–Ge"}, {"frequency_cm-1": 246, "symmetry": "A1g", "kinetic_energy_and_motion": "Mg 88%; stretches Mg–Ge"}], "optical_modes_by_where_symmetry_allows_them": {"Raman": "2A1g + B1g + 3Eg", "infrared": "2A2u + 2Eu"}}, "structure": {"origin_choice": 2, "cell": {"a": 4.012, "c": 6.538}, "sites": [["Mg", "2c", 0.25, 0.25, 0.3377], ["Mn", "2a", 0.75, 0.25, 0], ["Ge", "2c", 0.25, 0.25, 0.7556]], "relaxed_in": "r²SCAN", "starting_structure": "a measured one from the Crystallography Open Database"}, "ground_state": {"method": "r²SCAN", "program": "dft", "energy_above_hull_meV_per_atom": 0, "magnetic_order": "antiferromagnetic"}, "notes_on_the_results": {"notes": ["In r²SCAN the crystal has no gap, so any laser would be in resonance.", "A separate calculation of its harmonic spectrum, by frozen waves, found no imaginary mode at its own wavevectors."]}, "run_times": {"this_property": ["r²SCAN finite-difference Γ-point phonons with their ground state (6 atoms, 810 k-points, spin-polarised): 2.4 min on 16 vCPUs (AMD EPYC)."]}}